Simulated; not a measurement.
{"formula": "Ni2Pt5Zn", "space_group": "Pbam", "property": "relaxed structure and formation energy", "method": {"name": "r²SCAN", "program": "our DFT code", "known_error": "On magnetic metals in our tests, it missed measured formation enthalpies by 0.08 eV per atom and volumes by 2% on average. Its competing phases and elements may have used any of our builds. Put on one zero, their energies agreed within 0.13 meV per atom in nine of ten, but about one magnetic run in fifty ended in another state."}, "notes": ["A learned potential took the relaxation's first steps, and DFT finished it. No distortion of lower symmetry was looked for, except any that an order of spins or orbitals brings, so the crystal may be unstable against one.", "The values with spin–orbit coupling rest on a further run, with no atom moved and the spins started along c. All the others leave it out. In our tests on six compounds, our DFT code and VASP differed by 0.01 eV per atom on average in the coupling's effect on the formation energy.", "The hull is built from a list of measured and predicted phases of these elements, in the same method. Most of those were relaxed by a learned potential and then loosely by DFT, which in a few left the potential's cell as it was.", "In our tests the cohesive energies of 22 transition metals missed by 0.4 eV per atom on average, and a compound carries its elements' errors in proportion.", "The states at the Fermi level are averaged over about 0.1 eV.", "A label such as Pt1 counts that element's sites, in the structure's order.", "The formation energy is relative to ferromagnetic fcc Ni, fcc Pt and hcp Zn.", "Our list of phases has no other structure of this formula, so none was compared.", "r²SCAN can give a metal moments that are too large, or that the real one lacks, and can choose the wrong order."], "values": {"formation_energy_eV_per_atom": -0.227, "energy_above_hull_meV_per_atom": 24, "cohesive_energy_eV_per_atom": 5.12, "band_gap_eV": 0.0, "states_at_fermi_level_per_eV_per_atom": 0.74, "unenhanced_sommerfeld_coefficient_mJ_per_K2_per_mol_of_atoms": 1.74, "density_g_per_cm3": 17.18, "volume_Å3_per_atom": 14.0, "magnetic_order": "ferromagnetic", "kind_of_order_is_decided_in_this_method": true, "net_moment_μB_per_formula_unit": 2.74, "formation_energy_with_spin_orbit_eV_per_atom": -0.212, "band_gap_with_spin_orbit_eV": 0.0, "states_at_fermi_level_with_spin_orbit_per_eV_per_atom": 0.78, "dimensions_of_bonding": 3, "is_polar": false, "nearest_neighbours_Å": {"Pt–Zn": 2.61, "Ni–Pt": 2.64}, "neighbours": {"Ni": "10 Pt at 2.64 to 2.75 Å and 2 Zn at 2.79 Å [cuboctahedron]", "Pt1": "4 Ni at 2.69 Å, 2 Zn at 2.69 Å and 6 Pt (4 at 2.73 and 2 at 2.76 Å) [cuboctahedron]", "Pt2": "2 Zn at 2.64 Å, 4 Ni (1 at 2.67, 2 at 2.69 and 1 at 2.70 Å) and 6 Pt (4 at 2.73 and 2 at 2.76 Å) [cuboctahedron]", "Pt3": "1 Zn at 2.61 Å, 4 Ni (2 at 2.64 and 2 at 2.75 Å) and 7 Pt (2 at 2.70, 2 at 2.73 and 3 at 2.76 Å) [cuboctahedron]", "Zn": "8 Pt (2 at 2.61, 4 at 2.64 and 2 at 2.69 Å) and 4 Ni at 2.79 Å [cuboctahedron]"}, "shortest_distances_of_other_pairs_Å": {"Ni–Ni": 3.72, "Zn–Zn": 3.88}, "lowest_mixture_of_other_formulas": [{"formula": "NiPt2", "space_group": "I4/mmm", "share_of_atoms": 0.75, "formation_energy_eV_per_atom": -0.125, "structure_is_from": "Alexandria"}, {"formula": "PtZn", "space_group": "P4/mmm", "share_of_atoms": 0.25, "formation_energy_eV_per_atom": -0.632, "structure_is_from": "the Materials Project"}], "energy_above_that_mixture_meV_per_atom": 24}, "structure": {"cell": {"a": 5.389, "b": 10.723, "c": 3.875}, "sites": [["Ni", "4g", 0.2311, 0.1291, 0], ["Pt", "2b", 0, 0, 0.5], ["Pt", "4g", 0.2325, 0.3803, 0], ["Pt", "4h", 0.0248, 0.7431, 0.5], ["Zn", "2d", 0, 0.5, 0.5]], "relaxed_in": "r²SCAN", "before_relaxation": {"source": "a calculated one from the Alexandria database", "space_group": "Pbam", "cell": {"a": 5.452, "b": 10.873, "c": 3.879}, "sites": [["Ni", "4g", 0.2326, 0.129, 0], ["Pt", "2b", 0, 0, 0.5], ["Pt", "4g", 0.2339, 0.38, 0], ["Pt", "4h", 0.0194, 0.7444, 0.5], ["Zn", "2d", 0, 0.5, 0.5]]}}, "run_times": {"relaxation_and_ground_state": ["The learned potential PET-OMat, first guess at the structure, which DFT may not use (16 atoms): 8 s on 4 vCPUs (AMD EPYC).", "Our DFT code, r²SCAN single point, 2 runs (16 atoms): 19 s (210 k-points, light settings) and 46 s (48 k-points, spin-polarised) on 4 vCPUs (Intel Xeon).", "Our DFT code, r²SCAN single point, 21 runs (spin-polarised): from 19 s (16 atoms, 216 k-points, light settings) to 3.1 min (32 atoms, 240 k-points) on 16 vCPUs, summing to 22 min.", "Our DFT code, r²SCAN relaxation, 4 runs (spin-polarised, 5 steps): from 45 s (16 atoms, 180 k-points) to 4.2 min (32 atoms, 240 k-points) on 16 vCPUs, summing to 7.8 min.", "Our DFT code, r²SCAN single point with band energies (16 atoms, 480 k-points, bands at 193 k-points, spin-polarised): 1.9 min on 16 vCPUs (Intel Xeon).", "Our DFT code, r²SCAN single point with density of states (16 atoms, 108 k-points, 864-point k-mesh for the density of states, spin-polarised): 51 s on 16 vCPUs (Intel Xeon).", "Our DFT code, r²SCAN+SOC single point with density of states (16 atoms, 108 k-points, 864-point k-mesh for the density of states): 2.5 min on 16 vCPUs (Intel Xeon).", "Together these used 9.3 vCPU-hours."]}}